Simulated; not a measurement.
{"formula": "Hf3N2", "space_group": "P-3m1", "property": "relaxed structure and formation energy", "method": {"name": "r²SCAN", "program": "dft", "known_error": "On compounds other than oxides and halides in our tests, it missed measured formation enthalpies by 0.06 eV per atom and volumes by 1.6% on average. Its competing phases and elements may have used any of our builds. Put on one zero, their energies agreed within 0.13 meV per atom in nine of ten, but about one magnetic run in fifty ended in another state."}, "notes": ["A learned potential took the relaxation's first steps, and DFT finished it. No distortion of lower symmetry was looked for, except any that an order of spins or orbitals brings, so the crystal may be unstable against one.", "The values with spin–orbit coupling rest on a further run, with no atom moved. All the others leave it out.", "The hull is built from a list of measured and predicted phases of these elements, in the same method. Most of those were relaxed by a learned potential and then loosely by DFT, which in a few left the potential's cell as it was.", "In our tests the cohesive energies of 22 transition metals missed by 0.4 eV per atom on average, and a compound carries its elements' errors in proportion.", "The states at the Fermi level are averaged over about 0.1 eV.", "A label such as Hf1 counts that element's sites, in the structure's order.", "The formation energy is relative to hcp Hf and N₂ molecules."], "structure": {"cell": {"a": 3.17, "c": 7.94}, "sites": [["Hf", "1a", 0, 0, 0], ["Hf", "2d", "1/3", "2/3", 0.3378], ["N", "2d", "1/3", "2/3", 0.8408]], "relaxed_in": "r²SCAN", "before_relaxation": {"source": "a calculated one from the Alexandria database", "space_group": "P-3m1", "cell": {"a": 3.185, "c": 7.933}, "sites": [["Hf", "1a", 0, 0, 0], ["Hf", "2d", "1/3", "2/3", 0.3354], ["N", "2d", "1/3", "2/3", 0.8387]]}}, "values": {"formation_energy_eV_per_atom": -1.51, "energy_above_hull_meV_per_atom": 98, "cohesive_energy_eV_per_atom": 7.24, "band_gap_eV": 0.0, "states_at_fermi_level_per_eV_per_atom": 0.51, "unenhanced_sommerfeld_coefficient_mJ_per_K2_per_mol_of_atoms": 1.19, "density_g_per_cm3": 13.54, "volume_Å3_per_atom": 13.82, "magnetic_order": "none", "formation_energy_with_spin_orbit_eV_per_atom": -1.509, "band_gap_with_spin_orbit_eV": 0.0, "states_at_fermi_level_with_spin_orbit_per_eV_per_atom": 0.51, "dimensions_of_bonding": 3, "is_polar": false, "nearest_neighbours_Å": {"Hf–N": 2.22}, "neighbours": {"Hf1": "6 N at 2.22 Å and 12 Hf (6 at 3.17 and 6 at 3.25 Å) [HfN₆ octahedron]", "Hf2": "3 N at 2.32 Å and 12 Hf (3 at 3.16, 6 at 3.17 and 3 at 3.25 Å)", "N": "6 Hf (3 at 2.22 and 3 at 2.32 Å)"}, "lowest_mixture_of_other_formulas": [{"formula": "Hf2N", "space_group": "Pnnm", "share_of_atoms": 0.6, "formation_energy_eV_per_atom": -1.355, "structure_is_from": "OQMD"}, {"formula": "HfN", "space_group": "P6_3/mmc", "share_of_atoms": 0.4, "formation_energy_eV_per_atom": -1.918, "structure_is_from": "OQMD"}], "energy_above_that_mixture_meV_per_atom": 70}, "notes_on_the_results": {"notes": ["Through its 6 N, Hf1 shares edges with 12 Hf, and corners with 6 Hf (Hf–N–Hf 177°). Through its 3 N, Hf2 shares edges with 3 Hf, and corners with 9 Hf (Hf–N–Hf 86 to 177°).", "The crystal lies 98 meV per atom above another structure of this formula, one from the Materials Project in space group R-3m. That structure has a formation energy of −1.608 eV per atom and 13.9 Å³ per atom, and is listed with 5 atoms in its primitive cell. On its own mesh of k-points, that structure's gap is zero in r²SCAN.", "The HfN in the mixture lies 39 meV per atom below a measured form, which is in space group Fm-3m (COD 1539063).", "No lower state came from starting with parallel or opposed spins."]}, "run_times": {"relaxation_and_ground_state": ["The learned potential PET-MAD, first guess at the structure, which DFT may not use (5 atoms): 15 s on 4 vCPUs (AMD EPYC).", "r²SCAN single point, 10 runs: from 5 s (5 atoms, 576 k-points, light settings) to 18 s (10 atoms, 288 k-points, spin-polarised, light settings) on 4 vCPUs, summing to 2.1 min.", "r²SCAN single point, 2 runs (10 atoms, 288 k-points, spin-polarised, light settings): 7 to 11 s each on 16 vCPUs (AMD EPYC).", "r²SCAN relaxation (5 atoms, 576 k-points, 5 steps): 13 s on 4 vCPUs (Intel Xeon).", "r²SCAN single point with band energies (5 atoms, 576 k-points, bands at 323 k-points): 17 s on 4 vCPUs (Intel Xeon).", "r²SCAN single point with density of states (5 atoms, 243 k-points, 1,944-point k-mesh for the density of states): 9 s on 4 vCPUs (Intel Xeon).", "r²SCAN+SOC single point with density of states (5 atoms, 243 k-points, 1,944-point k-mesh for the density of states): 11 s on 16 vCPUs (AMD EPYC).", "Together these used 20 vCPU-minutes."]}}